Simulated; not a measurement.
{"formula": "Gd2CuO4", "space_group": "I4/mmm", "property": "the electronic permittivity and Born charges in a chosen functional, on the same structure", "method": {"name": "the electrons' response, starting from the crystal as relaxed in r²SCAN+U (U = 3 eV on Cu)", "program": "our DFT code", "settings": {"functional": "pbesol"}, "in_general": "Perturbation theory in the chosen functional, with no U, gives the electrons' response to a uniform field, with local fields and exchange and correlation. The structure and magnetic order stay the ground state's, so a difference between functionals is the electrons' alone. Against about 20 crystals' measurements, the mean permittivity in PBEsol was typically 10% high, in r²SCAN 4% high and in HSE06 2% off, more at narrow gaps. Our DFT code, or in a repeat VASP, gives the permittivity and the Born charges, and our own scripts impose the crystal's symmetry and the charges' sum rule, and take square roots for the indices."}, "structure": {"cell": {"a": 3.887, "c": 11.839}, "sites": [["Gd", "4e", 0, 0, 0.3501], ["Cu", "2a", 0, 0, 0], ["O", "4c", 0, 0.5, 0], ["O", "4d", 0, 0.5, 0.25]], "relaxed_in": "r²SCAN+U (U = 3 eV on Cu)", "starting_structure": "a calculated one from the Materials Project"}, "values": {"electronic_permittivity_in_PBEsol": null, "refractive_index_in_PBEsol": null, "birefringence_in_PBEsol": null}, "notes_on_the_results": {"notes": ["Electronic permittivity: no result. In PBEsol this magnet came out with no gap, or almost none. Its states weren't searched in that functional, so that needn't be the lowest."]}, "run_times": {"this_calculation": ["Our DFT code, PBEsol single point (14 atoms, 128 k-points, spin-polarised): 55 s on 4 vCPUs (Intel Xeon)."]}}